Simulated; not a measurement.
{"material": "amorphous La₀.₈P₀.₂O₁.₇ on 4H-SiC", "family": "amorphous insulators on GaN and silicon carbide", "design": {"channel": "4H-SiC", "host": "La", "guest": "P", "share": 0.2, "nitrogen": 0}, "what": "one cell of amorphous La₀.₈P₀.₂O₁.₇", "formula": "La29O61P7", "method": "Quenched from the melt with the learned potential PET-MAD, which also gave the vibrations, and relaxed with its cell in r²SCAN (our DFT code). The gap with vibrations is from one snapshot, so its difference from the gap at rest is noisy. A gap is at Γ. It passes over one filled level for every 20 anions, and up to as many empty ones that are spread over fewer than ten atoms. The optical permittivity is from r²SCAN in VASP.", "check_against_measurements": {"summary": "Barriers for holes were compared with 18 photoemission values from three groups, mostly of simple oxides on GaN. A change of insulator within one group's values was 0.63 eV off, against 1.03 eV for predicting no change, but among the metal oxides alone it was hardly better than predicting no change. Barriers for electrons failed the same check (1.6 eV off, no better than no change), and oxynitrides, the interface's own dipole and the other properties are unchecked.", "properties": {"barrier for holes": {"bar": "missed, with an error in a change of 0.63 eV, where 0.5 was allowed and predicting no change gives 1.03", "least_change_taken_as_resolved": "0.65 eV"}}, "failed": {"barrier for electrons": "an error in a change of 1.63 eV, against a bar of 0.50 and 1.60 for predicting no change"}}, "known_limit": "Against 12 measured cases on GaN and SiC, ten of this method's conduction edges were within about 0.8 eV, as often high as low. MgO's was about 3 eV too low, and that of an oxide of Al and Ti 1.5 eV too high. So a change in the barrier for electrons between insulators was no better than predicting none.", "caveats": ["By our own rule, a cell is partly crystallised if its cations' strongest Bragg peak is over half a perfect crystal's. Glassy ones have 0.15 to 0.4 of it, and some lie between.", "The hybrid's gaps of these glasses can miss those of real films by about 2 eV either way. Silica's is 9.9 eV against a measured 8.9 (Afanas'ev and Stesmans, 2000), and MgO's barriers on GaN are 2.3 eV for holes and 0.1 for electrons, against a measured 1.2 and 2.8 (Supardan and colleagues, 2019)."], "quench_ps": 14.1, "partly_crystallised": false, "density_g_cm3": 5.425, "optical_permittivity_zz": 3.643, "gap_ev": {"r2scan": 4.17, "hse06": 5.207, "dielectric_dependent_pbe0": 6.162, "dielectric_dependent_pbe0_with_vibrations": 6.09}, "cations": {"La": {"anions_around": 7.0, "median_bond_angstrom": 2.51}, "P": {"anions_around": 4.0, "median_bond_angstrom": 1.545}}, "largest_force_left_ev_angstrom": 0.034, "structure_from_learned_potential": {"lattice_angstrom": [[11.686, 0.0, 0.0], [0.0, 11.686, 0.0], [0.0, 0.0, 11.686]], "sites_fractional": [["O", 0.6435, 0.963, 0.6296], ["La", 0.222, 0.6532, 0.0899], ["O", 0.2582, 0.3205, 0.2989], ["O", 0.3723, 0.526, 0.812], ["La", 0.1768, 0.8896, 0.8018], ["P", 0.0311, 0.0755, 0.0475], ["O", 0.5749, 0.4361, 0.144], ["La", 0.415, 0.7478, 0.3291], ["O", 0.042, 0.428, 0.337], ["O", 0.2179, 0.4694, 0.0149], ["La", 0.9874, 0.0006, 0.4988], ["O", 0.1928, 0.8372, 0.3152], ["O", 0.9727, 0.791, 0.8729], ["O", 0.9069, 0.2027, 0.6174], ["O", 0.5624, 0.5012, 0.6344], ["La", 0.58, 0.5087, 0.4389], ["La", 0.9522, 0.5149, 0.1844], ["La", 0.391, 0.211, 0.4065], ["O", 0.444, 0.5948, 0.0058], ["La", 0.8593, 0.2789, 0.9946], ["O", 0.7107, 0.1898, 0.0875], ["O", 0.9866, 0.8203, 0.39], ["P", 0.4796, 0.5563, 0.8853], ["La", 0.4558, 0.8281, 0.9539], ["O", 0.0487, 0.0378, 0.173], ["O", 0.8294, 0.601, 0.562], ["O", 0.6308, 0.7761, 0.0195], ["O", 0.5905, 0.977, 0.8854], ["O", 0.9478, 0.5925, 0.7914], ["P", 0.093, 0.7565, 0.3429], ["P", 0.9409, 0.6673, 0.9017], ["O", 0.1887, 0.6695, 0.7152], ["La", 0.6628, 0.6017, 0.1041], ["O", 0.0223, 0.6113, 0.9892], ["O", 0.2359, 0.8068, 0.9734], ["O", 0.5899, 0.6606, 0.2992], ["O", 0.8962, 0.2718, 0.2065], ["O", 0.3731, 0.2274, 0.0783], ["O", 0.4937, 0.3614, 0.3478], ["P", 0.5405, 0.0059, 0.2852], ["La", 0.6951, 0.3245, 0.241], ["La", 0.4603, 0.0322, 0.7234], ["La", 0.4429, 0.345, 0.7002], ["O", 0.1263, 0.6723, 0.4399], ["O", 0.0553, 0.8866, 0.6396], ["O", 0.1188, 0.0157, 0.9712], ["P", 0.8726, 0.2722, 0.7273], ["O", 0.5792, 0.9984, 0.1605], ["La", 0.0796, 0.2388, 0.2743], ["La", 0.2576, 0.1898, 0.9178], ["O", 0.8326, 0.0703, 0.3987], ["O", 0.7396, 0.7988, 0.7403], ["O", 0.8081, 0.8563, 0.5448], ["O", 0.9827, 0.2966, 0.7976], ["O", 0.0794, 0.4389, 0.5871], ["O", 0.2434, 0.0809, 0.7416], ["O", 0.5846, 0.9041, 0.3543], ["La", 0.2272, 0.4836, 0.4258], ["La", 0.7192, 0.5759, 0.7286], ["O", 0.5078, 0.1805, 0.5814], ["O", 0.3971, 0.6079, 0.4785], ["O", 0.7873, 0.2057, 0.801], ["La", 0.3795, 0.4103, 0.1532], ["O", 0.8055, 0.5503, 0.3036], ["O", 0.3087, 0.3293, 0.5449], ["O", 0.5322, 0.6622, 0.823], ["O", 0.4517, 0.1994, 0.8315], ["La", 0.7597, 0.8775, 0.9352], ["P", 0.7003, 0.8442, 0.6216], ["O", 0.0597, 0.6905, 0.2336], ["O", 0.8009, 0.8496, 0.1951], ["O", 0.8167, 0.3847, 0.6869], ["O", 0.9066, 0.0536, 0.013], ["O", 0.3081, 0.5811, 0.2553], ["La", 0.8018, 0.0389, 0.2089], ["O", 0.0603, 0.2049, 0.0397], ["La", 0.5364, 0.1382, 0.0028], ["O", 0.375, 0.8531, 0.7494], ["La", 0.152, 0.4967, 0.8257], ["O", 0.378, 0.8012, 0.148], ["O", 0.4083, 0.0142, 0.2953], ["O", 0.3667, 0.0124, 0.9788], ["O", 0.7245, 0.3347, 0.4453], ["La", 0.1416, 0.2481, 0.6301], ["La", 0.7, 0.1544, 0.5245], ["La", 0.3922, 0.6769, 0.6623], ["La", 0.2637, 0.9552, 0.1327], ["O", 0.5925, 0.1206, 0.3338], ["La", 0.7621, 0.757, 0.3589], ["O", 0.618, 0.7528, 0.5715], ["O", 0.1133, 0.1465, 0.4492], ["O", 0.5674, 0.4603, 0.8828], ["O", 0.2448, 0.332, 0.7795], ["La", 0.8988, 0.4344, 0.4874], ["O", 0.806, 0.4479, 0.0715], ["La", 0.01, 0.701, 0.6165], ["O", 0.8154, 0.6647, 0.9422]]}, "structure_after_r2scan": {"lattice_angstrom": [[11.38, -0.279, 0.127], [-0.279, 11.622, 0.158], [0.127, 0.158, 12.094]], "sites_fractional": [["O", 0.6356, 0.9699, 0.6354], ["La", 0.2134, 0.6519, 0.0884], ["O", 0.2441, 0.3057, 0.3087], ["O", 0.3892, 0.5267, 0.8113], ["La", 0.1808, 0.8776, 0.8001], ["P", 0.0247, 0.0637, 0.0436], ["O", 0.5629, 0.4122, 0.1344], ["La", 0.4121, 0.7322, 0.3141], ["O", 0.0346, 0.4274, 0.3464], ["O", 0.2155, 0.4629, 0.0267], ["La", 0.0164, 0.9772, 0.487], ["O", 0.147, 0.8897, 0.322], ["O", 0.9787, 0.7984, 0.8931], ["O", 0.8873, 0.2239, 0.6275], ["O", 0.562, 0.5137, 0.6277], ["La", 0.5693, 0.4922, 0.4347], ["La", 0.9491, 0.509, 0.1923], ["La", 0.3689, 0.202, 0.4317], ["O", 0.4593, 0.5933, 0.9987], ["La", 0.8602, 0.2909, 0.9953], ["O", 0.7149, 0.183, 0.0949], ["O", 0.9818, 0.7741, 0.4147], ["P", 0.4963, 0.5657, 0.8798], ["La", 0.4512, 0.8238, 0.9571], ["O", 0.0411, 0.0609, 0.1707], ["O", 0.835, 0.6105, 0.5514], ["O", 0.6372, 0.7851, 0.0294], ["O", 0.5948, 0.9835, 0.8885], ["O", 0.9665, 0.6121, 0.7879], ["P", 0.0949, 0.7663, 0.3411], ["P", 0.9413, 0.6701, 0.9002], ["O", 0.2133, 0.6528, 0.6907], ["La", 0.6557, 0.5944, 0.0977], ["O", 0.0091, 0.6044, 0.9893], ["O", 0.2512, 0.7258, 0.9176], ["O", 0.5862, 0.6445, 0.2927], ["O", 0.9117, 0.2997, 0.188], ["O", 0.3516, 0.1888, 0.0929], ["O", 0.4818, 0.3476, 0.3453], ["P", 0.5295, 0.0021, 0.295], ["La", 0.689, 0.3183, 0.239], ["La", 0.463, 0.0405, 0.7344], ["La", 0.4471, 0.3507, 0.7035], ["O", 0.1785, 0.6962, 0.4136], ["O", 0.0711, 0.8693, 0.6335], ["O", 0.1208, 0.9937, 0.9911], ["P", 0.8543, 0.2917, 0.734], ["O", 0.5346, 0.0007, 0.1681], ["La", 0.0521, 0.2299, 0.3027], ["La", 0.2513, 0.1828, 0.9114], ["O", 0.8798, 0.1005, 0.3817], ["O", 0.7639, 0.82, 0.7221], ["O", 0.8013, 0.9018, 0.526], ["O", 0.9699, 0.3221, 0.795], ["O", 0.0754, 0.4528, 0.5724], ["O", 0.2389, 0.0798, 0.7517], ["O", 0.5792, 0.8942, 0.347], ["La", 0.2279, 0.4804, 0.4212], ["La", 0.726, 0.5935, 0.7196], ["O", 0.5097, 0.1837, 0.586], ["O", 0.4021, 0.608, 0.4702], ["O", 0.7705, 0.223, 0.8142], ["La", 0.3624, 0.3878, 0.1571], ["O", 0.7965, 0.5307, 0.3145], ["O", 0.3107, 0.3414, 0.5533], ["O", 0.5454, 0.6797, 0.8202], ["O", 0.454, 0.211, 0.8436], ["La", 0.7638, 0.8791, 0.9173], ["P", 0.7068, 0.8631, 0.6153], ["O", 0.0664, 0.703, 0.2348], ["O", 0.8172, 0.8429, 0.2373], ["O", 0.7983, 0.4017, 0.6905], ["O", 0.8972, 0.0224, 0.0208], ["O", 0.3122, 0.5666, 0.2433], ["La", 0.8032, 0.0239, 0.2174], ["O", 0.0452, 0.189, 0.9993], ["La", 0.5394, 0.1363, 0.0031], ["O", 0.3803, 0.8585, 0.739], ["La", 0.1719, 0.5162, 0.8419], ["O", 0.3428, 0.8096, 0.141], ["O", 0.3986, 0.011, 0.3308], ["O", 0.3601, 0.9987, 0.9667], ["O", 0.7172, 0.3202, 0.4409], ["La", 0.1285, 0.2658, 0.6418], ["La", 0.7094, 0.1403, 0.5145], ["La", 0.4119, 0.6831, 0.6523], ["La", 0.2796, 0.9944, 0.149], ["O", 0.6054, 0.1093, 0.333], ["La", 0.76, 0.7354, 0.3808], ["O", 0.6294, 0.7617, 0.5721], ["O", 0.1336, 0.1466, 0.479], ["O", 0.5915, 0.4787, 0.8741], ["O", 0.2399, 0.3387, 0.784], ["La", 0.8842, 0.4339, 0.4879], ["O", 0.7991, 0.4565, 0.0763], ["La", 0.0426, 0.675, 0.5985], ["O", 0.8065, 0.6607, 0.9203]]}, "run_times": ["r²SCAN and HSE06 on the channel's crystal in our DFT code (8 atoms): 8 s on 16 vCPUs (Intel Xeon).", "melt, quench and vibrations of the glass with PET-MAD, 6 runs (97 atoms): 1,382 to 1,600 s each on 4 vCPUs (Intel Xeon).", "r²SCAN relaxation of the glass in our DFT code, 6 runs (97 atoms): 330 to 1,304 s each on 16 vCPUs (Intel Xeon).", "levels of the glass in our DFT code, once with HSE06 and twice with dielectric-dependent PBE0, 6 runs (97 atoms): 269 to 542 s each on 16 vCPUs (AMD EPYC, Intel Xeon).", "melt and quench of the insulator on the channel with PET-MAD, 10 runs (272 atoms): 745 to 1,387 s each on 16 vCPUs (AMD EPYC, Intel Xeon).", "r²SCAN relaxation of the stack in our DFT code, 10 runs (368 atoms): 270 to 1,021 s each on 16 vCPUs (AMD EPYC, Intel Xeon)."]}